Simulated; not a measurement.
{"formula": "CaPd6Bi", "space_group": "P4/mmm", "property": "relaxed structure and formation energy", "method": {"name": "r²SCAN", "program": "dft", "known_error": "On alloys and other crystals with few anions or none in our tests, it missed measured formation enthalpies by 0.05 eV per atom and volumes by 1.5% on average. Its competing phases and elements may have used any of our builds. Put on one zero, their energies agreed within 0.13 meV per atom in nine of ten, but about one magnetic run in fifty ended in another state."}, "notes": ["A learned potential took the relaxation's first steps, and DFT finished it. No distortion of lower symmetry was looked for, except any that an order of spins or orbitals brings, so the crystal may be unstable against one.", "The values with spin–orbit coupling rest on a further run, with no atom moved. All the others leave it out. In our tests on four compounds of Pb, formation energies lay 0.12 eV per atom below measured enthalpies on average without the coupling, and 0.03 below with it.", "The hull is built from a list of measured and predicted phases of these elements, in the same method. Most of those were relaxed by a learned potential and then loosely by DFT, which in a few left the potential's cell as it was.", "In our tests the cohesive energies of 22 transition metals missed by 0.4 eV per atom on average, and a compound carries its elements' errors in proportion.", "Without spin–orbit coupling, which lowers free atoms of Tl, Pb, Bi and Po, the cohesive energy is too high.", "The states at the Fermi level are averaged over about 0.1 eV.", "A label such as Pd1 counts that element's sites, in the structure's order.", "The formation energy is relative to fcc Ca, fcc Pd (ferromagnetic in r²SCAN, unlike the real metal; the moments lower that metal by about 10 meV per Pd atom) and rhombohedral Bi."], "values": {"formation_energy_eV_per_atom": -0.395, "energy_above_hull_meV_per_atom": 22, "cohesive_energy_eV_per_atom": 4.02, "band_gap_eV": 0.0, "states_at_fermi_level_per_eV_per_atom": 0.39, "unenhanced_sommerfeld_coefficient_mJ_per_K2_per_mol_of_atoms": 0.91, "density_g_per_cm3": 10.76, "volume_Å3_per_atom": 17.12, "magnetic_order": "none", "formation_energy_with_spin_orbit_eV_per_atom": -0.362, "band_gap_with_spin_orbit_eV": 0.0, "states_at_fermi_level_with_spin_orbit_per_eV_per_atom": 0.45, "dimensions_of_bonding": 3, "is_polar": false, "nearest_neighbours_Å": {"Pd–Bi": 2.86, "Pd–Pd": 2.86, "Ca–Pd": 2.9}, "neighbours": {"Ca": "12 Pd (4 at 2.90 and 8 at 2.91 Å) [cuboctahedron]", "Pd1": "4 Ca at 2.90 Å and 8 Pd at 2.91 Å [cuboctahedron]", "Pd2": "8 Pd at 2.86 Å and 4 Bi at 2.90 Å [cuboctahedron]", "Pd3": "8 Pd (2 at 2.86, 4 at 2.90 and 2 at 2.91 Å), 2 Bi at 2.86 Å and 2 Ca at 2.91 Å [cuboctahedron]", "Bi": "12 Pd (8 at 2.86 and 4 at 2.90 Å) [cuboctahedron]"}, "lowest_mixture_of_other_formulas": [{"formula": "Pd3Bi", "space_group": "Pmma", "share_of_atoms": 0.5, "formation_energy_eV_per_atom": -0.239, "structure_is_from": "the Materials Project"}, {"formula": "CaPd3", "space_group": "R-3m", "share_of_atoms": 0.5, "formation_energy_eV_per_atom": -0.571, "structure_is_by_analogy": true}], "energy_above_that_mixture_meV_per_atom": 11}, "structure": {"cell": {"a": 4.107, "c": 8.119}, "sites": [["Ca", "1a", 0, 0, 0], ["Pd", "1c", 0.5, 0.5, 0], ["Pd", "1d", 0.5, 0.5, 0.5], ["Pd", "4i", 0, 0.5, 0.2547], ["Bi", "1b", 0, 0, 0.5]], "relaxed_in": "r²SCAN", "before_relaxation": {"source": "a calculated one from the Alexandria database", "space_group": "P4/mmm", "cell": {"a": 4.149, "c": 8.175}, "sites": [["Ca", "1a", 0, 0, 0], ["Pd", "1c", 0.5, 0.5, 0], ["Pd", "1d", 0.5, 0.5, 0.5], ["Pd", "4i", 0, 0.5, 0.2548], ["Bi", "1b", 0, 0, 0.5]]}}, "notes_on_the_results": {"notes": ["The crystal lies 22 meV per atom above another structure of this formula, one from our own calculations in space group Fm-3m. That structure has a formation energy of −0.417 eV per atom and 17.0 Å³ per atom, and is listed with 8 atoms in its primitive cell. On its own mesh of k-points, that structure's gap is zero in r²SCAN.", "The relaxed crystal is itself among the listed phases, one from Alexandria.", "No lower state came from starting with parallel spins."]}, "run_times": {"relaxation_and_ground_state": ["The learned potential PET-MAD, first guess at the structure, which DFT may not use (8 atoms): 12 s on 4 vCPUs (AMD EPYC).", "r²SCAN single point, 5 runs (8 atoms): from 10 s (64 k-points, spin-polarised) to 17 s (648 k-points) on 4 vCPUs (AMD EPYC), summing to 62 s.", "r²SCAN relaxation (8 atoms, 294 k-points, 5 steps): 22 s on 4 vCPUs (AMD EPYC).", "r²SCAN single point with band energies (8 atoms, 384 k-points, bands at 160 k-points): 23 s on 4 vCPUs (AMD EPYC).", "r²SCAN single point with density of states (8 atoms, 128 k-points, 1,024-point k-mesh for the density of states): 18 s on 4 vCPUs (AMD EPYC).", "r²SCAN+SOC single point with density of states (8 atoms, 128 k-points, 1,024-point k-mesh for the density of states): 20 s on 16 vCPUs (AMD EPYC).", "Together these used 14 vCPU-minutes."]}}